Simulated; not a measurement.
{"formula": "Th5GeSb4", "space_group": "I4/m", "property": "optical response and colour of a metal", "method": {"name": "r²SCAN+rVV10", "program": "dft", "known_error": "In our tests on 21 metals, its reflectance near 633 nm missed the measured one by 4 percentage points in the median, but by 19 to 28 in copper, TiN and AuAl₂, and in an earlier test by 38 in VN."}, "notes": ["The spectrum is that of independent particles, without local fields or spin–orbit coupling. The free electrons' damping isn't calculated, but taken as 0.1 eV. The transitions between bands are smeared by 0.1 eV, and their lifetimes, which would smooth peaks and dips, are left out.", "A reflectance is a flat surface's at normal incidence, and the colour is that of its mirror reflection in daylight. They and ε are means over polarisations. The film is free-standing and has that mean ε, and the sunlight is AM1.5G. The sphere is far smaller than the wavelength, and a value for a range is a mean over photon energy.", "The lowest plasmon is taken as the first energy at which ε₁ rises through zero with an ε₂ under 2, or under 5 if that zero is sharp. The strongest peak of energy loss can lie far higher."], "structure": {"cell": {"a": 9.957, "c": 6.302}, "sites": [["Th", "2a", 0, 0, 0], ["Th", "8h", 0.2152, 0.4024, 0], ["Ge", "2b", 0, 0, 0.5], ["Sb", "8h", 0.0941, 0.6965, 0]], "relaxed_in": "r²SCAN+rVV10", "starting_structure": "a calculated one from the Alexandria database"}, "values": {"unscreened_plasma_energy_of_free_electrons_eV": 4.04, "least_unscreened_plasma_energy_over_polarisations_eV": 3.9, "polarisation_of_plasmon_and_onset": "none, as they are those of the mean ε", "lowest_plasmon_eV": 1.22, "interband_onset_eV": null, "width_of_clear_window_above_plasmon_eV": 0.0, "reflectance_percent": {"450 nm": 42, "550 nm": 36, "633 nm": 31, "650 nm": 31}, "permittivity_at_633_nm": {"ε1": 8.8, "ε2": 6.6}, "interband_ε2": {"0.5 eV": 13, "0.75 eV": 5.1, "1 eV": 2.8, "1.25 eV": 2.8, "1.5 eV": 5.1, "2 eV": 6.5, "3 eV": 14, "5 eV": 8.6}, "colour_CIELAB": {"L*": 66, "a*": -3, "b*": -7, "C*": 7}, "sunlight_absorbed_by_an_opaque_piece_percent": 57, "daylight_through_a_10_nm_film_percent": 41, "width_of_hyperbolic_range_eV": 0.0, "absorption_of_a_small_sphere_in_water_um2_per_um3": {"400 to 700 nm": 9.7, "700 to 1350 nm": 13}, "mean_interband_ε2_from_800_to_2500_nm": 4.7}, "ground_state": {"method": "r²SCAN+rVV10", "program": "dft", "energy_above_hull_meV_per_atom": 9, "magnetic_order": "none"}, "notes_on_the_results": {"notes": ["The free electrons' plasma energy is 4.04 eV (3.9 across c and 4.3 along c). With the transitions between bands, the lowest plasmon lies at 1.22 eV, where the mean ε₁ rises through zero and ε₂, with the free electrons' part, is 3.5. With such a loss a zero counts only if its width is under a fifth of its energy, and this one's width is 0.21 eV, which depends on the assumed damping.", "Up to 8 eV, the mean ε₂ of the transitions between bands has local peaks of 14 at 3.1 eV and 13 at 5.7 eV. It is already over 1 at 0.3 eV, the lowest energy that is looked at, so no onset is given. It is over 1 at the plasmon, so no clear window, in which it would stay under 1, opens there.", "Between 0.5 and 5 eV, a small sphere of it in water absorbs with its most prominent peak at 1.13 eV, where its cross-section for each volume is 35 μm² per μm³ and ε is −3.1 + 3.0i for the polarisation that absorbs most. The sphere's plasmon needs ε₁ near −3.5 and a small ε₂.", "From 5.62 eV to 5.74 eV, ε₁ is negative for one polarisation and positive for another, and that is the widest of several such stretches. But to count as hyperbolic it has to be larger in size than ε₂ in both, and no such range is 0.05 eV wide. Within that stretch it comes nearest at 5.69 eV, where ε is −1.1 + 13i across c and 1.3 + 14i along c."]}, "run_times": {"this_property": ["r²SCAN+rVV10 single point with independent-particle optics (10 atoms, 180 k-points, 90-point k-mesh for the optics, 214 bands, k·p interpolation between the k-points): 3.4 min on 4 vCPUs (Intel Xeon)."]}}